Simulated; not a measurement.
{"formula": "Ni4Pt3", "space_group": "I4/mmm", "property": "magnetic ground state among collinear orders", "method": {"name": "r²SCAN", "program": "dft", "known_error": "On metals of V to Ni other than oxides and halides in our tests, it told rightly whether a magnet has a net moment or is an antiferromagnet in 82 of 96, made strong magnets' net moments 14% too large on average, and gave moments to 13 of 22 that have no magnetic order. Its competing phases and elements may have used any of our builds. Put on one zero, their energies agreed within 0.13 meV per atom in nine of ten, but about one magnetic run in fifty ended in another state."}, "notes": ["The moments are spins alone, and a site's is that within a sphere whose radius is about 0.4 of its atom's shortest bond.", "A label such as Ni1 counts that element's sites, in the structure's order.", "The values with spin–orbit coupling rest on a further run, with no atom moved and the spins started along c. All the others leave it out.", "Moments that are too large can reverse the polarisation's sign, as they do in iron.", "In our tests r²SCAN made most magnetic metals' net moments too large, a few by over half. A weak moment can be several times too large, and even a large one may not be real."], "caution": "Some of these results are doubtful; see the notes after them.", "values": {"magnetic_order": "ferromagnetic", "kind_of_order_is_decided_in_this_method": false, "net_moment_μB_per_formula_unit": 3.93, "magnetisation_T": 0.51, "site_moments_μB": {"Ni1": 0.91, "Ni2": 0.87, "Pt1": 0.24, "Pt2": 0.22}, "spin_polarisation_at_fermi_level_percent": -56, "with_spin_orbit": {"sizes_of_spin_moments_μB": {"Ni": 0.88, "Pt": 0.21}, "net_spin_moment_μB_per_formula_unit": 3.86}, "without_it_on_the_same_k_points": {"sizes_of_spin_moments_μB": {"Ni": 0.88, "Pt": 0.21}, "net_spin_moment_μB_per_formula_unit": 3.87}, "list_of_orders": [{"order": "parallel spins", "energy_meV_per_magnetic_atom": 0}, {"order": "spins opposed in none of the Ni1–Ni2 pairs at 2.43 Å, none of the Ni2–Ni2 pairs at 3.60 Å and all of the Ni1–Ni1 pairs at 5.96 Å", "energy_meV_per_magnetic_atom": 3.4}, {"order": "spins opposed in none of the Ni1–Ni2 pairs at 2.43 Å, all of the Ni2–Ni2 pairs at 3.60 Å and none of the Ni1–Ni1 pairs at 5.96 Å", "energy_meV_per_magnetic_atom": 5.1}]}, "structure": {"cell": {"a": 2.697, "c": 24.522}, "sites": [["Ni", "4e", 0, 0, 0.1348], ["Ni", "4e", 0, 0, 0.4265], ["Pt", "2a", 0, 0, 0], ["Pt", "4e", 0, 0, 0.293]], "relaxed_in": "r²SCAN", "starting_structure": "a calculated one from the Alexandria database"}, "ground_state": {"method": "r²SCAN", "program": "dft", "energy_above_hull_meV_per_atom": 59}, "notes_on_the_results": {"notes": ["By their coarse meshes of k-points, the list's energies can be several meV off.", "The polarisation is averaged over about 0.1 eV, and is negative since it favours the minority spin.", "Another structure of this formula, one from Alexandria in space group Immm, lies 53 meV per atom below the crystal.", "The magnetic order is undecided, since the lowest states are too close to rank with confidence. One of them has opposed spins and no net moment, and the values are for another.", "This is the lowest state found from 20 collinear starts. The list's distances and energies, per Ni, are from rougher runs with fewer k-points, on the structure relaxed from parallel spins. With the full k-points, and relaxed only where that promised a gain, the best other state lies 1.5 meV per Ni higher. The list leaves out further states, from +9.1 up."]}}